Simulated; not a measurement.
{"formula": "KZnPuSe3", "space_group": "Cmcm", "property": "electric field gradients and quadrupole couplings", "method": {"name": "r²SCAN+rVV10", "program": "dft", "known_error": "In our tests on 74 crystals, none a known magnet or with a U, 83 quadrupole couplings lay typically 10% from the measured ones, but small ones can be far off, and in four salts with nearly degenerate d orbitals Fe's Mössbauer splittings were mostly 1.6 to 3 times too large."}, "notes": ["The gradients are for atoms at rest. Vzz is the tensor's principal value of largest size. A coupling is the size of eQVzz/h, for the isotope's tabulated quadrupole moment Q (Stone, IAEA, INDC(NDS)-0833, 2021). A site's number counts its element's sites in the structure's order.", "Spin–orbit coupling is left out, which can move the gradients at and beside Pu. In our tests it moved some heavy elements' by next to nothing, and Bi's in Bi₂Se₃ by over half.", "The gradients are those of the magnetic state, whose order, uneven filling of the orbitals or slight distortion can give a site a gradient or an asymmetry that the structure's symmetry forbids. Where it makes a site's atoms differ, the largest is given. An NQR line leaves out the hyperfine field of that order, which would split it.", "The remaining notes are on the crystal's structure and ground state.", "A partly filled 5f shell has several states in r²SCAN, and a calculation can end in one that is up to 0.1 eV per atom above the lowest, with another gap and another ranking of the magnetic orders.", "r²SCAN puts the filled 5f levels of plutonium too high and the empty ones too low, so the real gap may be much wider than r²SCAN's.", "r²SCAN+rVV10 can choose the wrong magnetic order, or give one to a crystal that really has none."], "caution": "Some of these results are doubtful; see the notes after them.", "structure": {"cell": {"a": 4.173, "b": 14.28, "c": 11.182}, "sites": [["K", "4c", 0, 0.2541, 0.25], ["Zn", "4c", 0, 0.5387, 0.25], ["Pu", "4a", 0, 0, 0], ["Se", "4c", 0, 0.9343, 0.25], ["Se", "8f", 0, 0.3684, 0.569]], "relaxed_in": "r²SCAN+rVV10", "starting_structure": "a calculated one from the Alexandria database"}, "values": {"sites": {"K": {"Vzz_1e21_V_per_m2": -0.26, "asymmetry": 0.47, "isotope": "39K", "quadrupole_coupling_size_MHz": 0.374, "highest_NQR_line_MHz": 0.194}, "Zn": {"Vzz_1e21_V_per_m2": -3.97, "asymmetry": 0.29, "Vzz_axis": "along c", "isotope": "67Zn", "quadrupole_coupling_size_MHz": 11.7, "highest_NQR_line_MHz": 3.46}, "Pu": {"Vzz_1e21_V_per_m2": null}, "Se1": {"Vzz_1e21_V_per_m2": 14.1, "asymmetry": 0.9}, "Se2": {"Vzz_1e21_V_per_m2": 15.6, "asymmetry": 0.05}}}, "ground_state": {"method": "r²SCAN+rVV10", "program": "dft", "energy_above_hull_meV_per_atom": 18, "magnetic_order": "ferromagnetic", "kind_of_order_is_decided_in_this_method": false}, "notes_on_the_results": {"notes": ["In 10²¹ V/m², Vzz comes out as +16.1 (asymmetry 0.19) at Pu. That isn't given as a value, since the f shell may be partly filled, and this calculation can't be relied on for which of its orbitals are filled.", "Where the asymmetry is near 1, Vzz's sign and axis say little.", "The remaining notes are on the crystal's structure and ground state.", "The ground state's moments on plutonium are the spins alone, without the orbital moments that spin–orbit coupling brings. The real moments on plutonium, and their order, may be quite different, or they may vanish.", "The magnetic order is undecided, since the lowest states are too close to rank with confidence."]}, "run_times": {"this_property": ["r²SCAN+rVV10 single point with electric field gradients (12 atoms, 144 k-points, spin-polarised): 45 s on 16 vCPUs (AMD EPYC)."]}}